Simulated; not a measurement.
{"formula": "Li4AmSb2", "space_group": "R-3m", "property": "orbital make-up of the electronic states", "method": {"name": "r²SCAN, with Löwdin's projections of the states", "program": "our DFT code", "known_error": "In our tests on 61 crystals, our DFT code and VASP agreed within 0.05 eV on a centre and 1 point on a share nine times in ten, but another choice of orbitals often changes a share by 10 to 60% of itself, and typically moves a centre by 0.1 eV, or by 0.3 for an early metal's d and 0.7 for a metal's p."}, "notes": ["Our DFT code projects the states on free atoms' orbitals, made orthogonal by Löwdin's method, and our own script averages over energy, so counts and shares are approximate.", "A shell's centre is the mean energy of the middle 80% of its filled states, over all its element's atoms, and its marks are the means around their 10% and 90% points. Its count includes its share of the bonds, so a formally empty shell has one too.", "Energies are from the Fermi level, and states are counted down to −12 eV, or −17 for Am 6d, Sb 5s and Sb 5p. A shell may have gaps between its marks, so its centre is a mean and needn't be a level. Weight in a distant band can pull a mark far out, and the centre too.", "In reality the 5f states of Am are much changed by spin–orbit coupling and by correlation, which are left out, so their figures are only a rough guide.", "Densities of states are of both spins, and are converged to about 5%, except beside narrow peaks and in dips. Those at the Fermi level are averaged over about 0.1 eV, so beside a steep edge they take in its tail.", "The rest of the states lies in shells that aren't named, such as most elements' outer s, or in no orbital, as between the atoms. Most metals' empty p shells aren't projected on, so their neighbours' counts and shares take in part of that weight.", "The d shell of Am is wide enough to take in part of the neighbours' states, so its weight in the filled states and at the Fermi level can be too high.", "These states are calculated without spin–orbit coupling, which would split Sb 5p.", "The remaining notes are on the crystal's structure and ground state.", "Nearly all the compounds of Am from which the hull is built are copies of like elements' compounds, so a missing competing phase is likelier than usual.", "A partly filled 5f shell has several states in r²SCAN, and a calculation can end in one that is up to 0.1 eV per atom above the lowest, with another gap and another ranking of the magnetic orders. In our tests, r²SCAN's volumes for metals with moments on americium ran from 4 to 15% too large. In our tests against measurement, r²SCAN bound trivalent americium too weakly, by about 0.8 eV for each Am atom, and tetravalent by 0.4. So it can make americium divalent where it really isn't.", "The ground state's moments on americium are the spins alone, without the orbital moments that spin–orbit coupling brings. In trivalent americium, the usual kind, the orbital moment cancels the spin, so americium may really have no moment.", "DFT can miss strong correlation in the 5f bands of americium, so the real states at the Fermi level may be quite different.", "r²SCAN can give a metal moments that are too large, or that the real one lacks, and can choose the wrong order."], "structure": {"cell": {"a": 4.669, "c": 24.738}, "sites": [["Li", "6c", 0, 0, 0.1364], ["Li", "6c", 0, 0, 0.425], ["Am", "3a", 0, 0, 0], ["Sb", "6c", 0, 0, 0.2512]], "relaxed_in": "r²SCAN", "starting_structure": "a guess, made by putting other elements into another crystal's structure, with its cell estimated from like compounds, by learned potentials and a fit to DFT's volumes"}, "values": {"filled_shells": {"Am 6d": {"electrons_per_atom": 1.8, "centre_eV": null, "lower_mark_eV": null, "upper_mark_eV": -1.1}, "Am 5f": {"electrons_per_atom": 6.9, "centre_eV": -0.46, "lower_mark_eV": -0.7, "upper_mark_eV": -0.3}, "Sb 5s": {"electrons_per_atom": 1.5, "centre_eV": -9.4, "lower_mark_eV": -9.7, "upper_mark_eV": -8.4}, "Sb 5p": {"electrons_per_atom": 4.4, "centre_eV": -2.51, "lower_mark_eV": -3.7, "upper_mark_eV": -1.7}}, "states_at_the_fermi_level_per_eV_per_atom": 0.12, "mean_states_per_eV_per_atom_in_ranges_from_the_fermi_level": {"−1.5 to 0 eV": 0.7, "−0.3 to 0 eV": 0.32, "0 to 0.3 eV": 0.12, "0 to 1.5 eV": 0.23}, "shares_at_the_fermi_level_percent": {"Am 5f": 46, "Am 6d": 24, "Sb 5p": 16, "the rest": 13}, "states_at_the_fermi_level_per_eV_per_atom_of_its_element": {"Am 6d": 0.2, "Am 5f": 0.38, "Sb 5s": 0.002, "Sb 5p": 0.067}}, "ground_state": {"method": "r²SCAN", "program": "our DFT code", "energy_above_hull_meV_per_atom": 13, "magnetic_order": "ferromagnetic"}, "notes_on_the_results": {"notes": ["Part of Am 6d lies far down, among the s bands, which pull its lower mark down to −9.4 eV, and can pull its centre too, which comes out at −3.44 eV, so neither is given as a value.", "Within 1.5 eV of the Fermi level the density of states, per eV and atom and averaged over about 0.1 eV, is highest (3.72) at −0.45 eV. It stays above half of that from −0.58 to −0.33 eV. Unaveraged, it is under 0.002, as in a gap or a very light band, from about −0.92 to −0.57 eV.", "The remaining notes are on the crystal's structure and ground state.", "Spin–orbit coupling takes the ground state's density of states at the Fermi level from 0.12 to 0.41 per eV per atom."]}, "run_times": {"this_property": ["Our DFT code, r²SCAN single point with density of states (7 atoms, 9×9×9 k-mesh, 17×17×17 k-mesh for the density of states, spin-polarised): 27 s on 16 vCPUs (AMD EPYC)."]}}